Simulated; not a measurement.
{"property": "formation energy and charge levels of a defect in a 2D semiconductor or insulator", "host": "monolayer GeSe (puckered)", "formula": "GeSe", "defect": "O on a site of Se", "symbol": "O_Se", "series": ["Atoms on a site of Se, in monolayer GeSe, with what is put in changing", "Monolayers with O on the site of an anion, with the host changing"], "method": "Plane-wave PAW DFT in our DFT code, on a free-standing monolayer that repeats only in its plane, with no symmetry and no vibrations. r²SCAN+rVV10 made 104 rough relaxations in a cell of 48 sites at one k-point, from different sites, remade bonds, random moves and net spins, and from the lowest neutral shapes among 120 relaxations in the learned potential PET-MAD and in another. r²SCAN+rVV10 relaxed the lowest few at each charge in the main cell of 100 sites at Γ, and HSE06, which has no dispersion here, relaxed the lowest few of those, and each charge's shape at the next. r²SCAN+rVV10 also tried HSE06's lowest. rev-vdW-DF2 relaxed only r²SCAN+rVV10's lowest, or failing that HSE06's. Each of these three functionals has its own lattice, which is held. Forces were brought under 0.025 eV/Å. The charges from −2 to +2 were tried. The screened hybrid is a single point on HSE06's structure. It is r²SCAN with a share of exact exchange that follows the sheet's calculated screening, from 8% at short range to 100% at long range. Spin–orbit coupling is only in the values that name it, which are single points with any moment along the normal. Each listed charge's lowest state in the main cell was tested by our DFT code's search for lower electronic states. A charged cell is corrected to a lone defect by our own form of the dielectric-slab correction (after Komsa and others, Phys. Rev. X 4, 031044), with r²SCAN+rVV10's static polarisabilities and the far atoms' potentials.", "lab_check_and_known_error": "This kind missed its lab check for levels, sites and ionisation energies, and passed it for the type of doping. The levels were measured by tunnelling in Mo and W dichalcogenides on substrates, while these sheets are free, and are themselves uncertain by 0.1 to 0.35 eV. With spin–orbit shifts added, HSE06's one-electron levels missed 21 measured depths by 0.30 eV on average (14% of the gap, against a mark of 10%), mostly by being shallower, and ordered 87% of clearly different pairs rightly. Its charge transition levels missed 12 by 0.29 eV (15%), the screened hybrid's by 0.27 (14%), and both ordered only 55% rightly. HSE06 had the measured type of doping in 24 of 26 cases, and the site, shape or spin in 10 of 14, some of them measured on thicker crystals, and two hosts' ionisation energies missed by 3% on average. Before doubtful measurements were set aside those were 25 of 29, 10 of 15 and, for three hosts, 6%. No formation energy was checked against a measurement. In r²SCAN+rVV10, and mostly in Mo and W dichalcogenides, a cell about twice as large moved formation energies and levels by 0.02 eV on average (under 1% of the mean energy or gap), though a shallow carrier's can move by 0.2. In that functional VASP repeated 49 formation energies to 0.02 eV on average (0.7% of their mean size), and 99 levels to under 0.01 eV (0.3% of the gap). In 59 cases from across this kind, a search with three times the starts found an HSE06 state that was over 0.1 eV lower (4% of a typical gap) at 10 of 195 charges, by up to 0.85 eV, though at none in a Mo or W dichalcogenide.", "definitions": "A defect counts as named while its guests stay near their sites and no other atom leaves its own by most of a bond. Other defects of the same atoms, such as swaps, weren't searched in full. Charge transition levels are thermodynamic, between the lowest shapes and spins found at each charge, and include the weakly screened energy of charging a sheet in vacuum. Of the band gaps, only the screened hybrid's and G₀W₀'s have that energy too, so a level just beyond another method's edge (a negative depth) can be inside a free sheet's gap. The screened hybrid's depths can be a few tenths of an eV too large, as its gap is mostly wider than G₀W₀'s and lacks spin–orbit coupling. A substrate or a dielectric would narrow the gap, and make donors and acceptors shallower. A carrier spreads over the cell if its mean weight on the outer half of the atoms is over 60% of that on all. A charge that is only such a carrier isn't counted, and a method that doesn't hold a charge has no value for its levels. A defect that is positive at mid-gap acts as a donor, and one that is negative as an acceptor, while a neutral one may still be a deep trap. There two charges are given where a level lies within 0.1 eV, and a neutral defect's spread carrier counts as given up. The screening length is 2π times the in-plane polarisability. One-electron levels are Kohn–Sham eigenvalues above that method's valence band, aligned by the far atoms with no charge correction. They're among the ten bands on either side of the last filled one, less those that spread over the cell. Without spin or spin–orbit coupling each holds two electrons. HSE06's solid reservoirs have r²SCAN+rVV10's cells, which are scaled to its own minimum unless they hold layers, chains or molecules. In a limit that is rich in one of the host's elements, the monolayer sets the other's, and no further compound is considered. A method in which the monolayer is unstable against its elements has no such limits. Heights count from the bent sheet, and nearest atoms are in Å from the defect's middle, with z along the normal. Moments are Hirshfeld's. A small v is a vacancy.", "notes": ["O_Se(+2) bends or strains the whole cell, so its energy depends on the cell's size.", "O_Se(+2) fits the model of its charge poorly, so its correction is less sure.", "O_Se(-2) fits the model of its charge poorly, so its correction is less sure.", "In HSE06 the level to the charge +1 lies well inside the valence band, and isn't listed.", "In HSE06 the charge -2 is stable over less than 0.15 eV, which is within the method's error."], "host_values": {"lattice_constants_Å": {"HSE06": [3.798, 4.605], "r²SCAN+rVV10": [3.765, 4.633], "rev-vdW-DF2": [3.96, 4.285]}, "bonds_in_HSE06_Å": {"Ge–Se": [2.52, 2.57]}, "band_gap_eV": {"HSE06": 1.91, "screened hybrid": 2.65, "r²SCAN+rVV10": 1.61, "rev-vdW-DF2": 1.19, "r²SCAN+rVV10 with spin–orbit coupling": 1.57, "G₀W₀ from r²SCAN, on HSE06's structure": 2.65}, "valence_band_from_the_vacuum_eV": {"HSE06": -5.12, "screened hybrid": -5.51, "r²SCAN+rVV10": -4.99, "rev-vdW-DF2": -4.71, "r²SCAN+rVV10 with spin–orbit coupling": -4.97}, "static_screening_length_in_r²SCAN+rVV10_Å": 46.0, "carriers_trapped_by_the_perfect_sheet": {"about": "In the same cells and methods, the sheet with no defect was searched for a pair of holes or of electrons that traps itself, from joined atoms and broken bonds, and in HSE06 for a single carrier, from a few distortions. A positive depth means that they are lower trapped than in the band, and a negative one that the state is metastable. No barrier to trapping was calculated, and none of this was checked against a measurement.", "states": [{"carriers": "an electron", "structure_in_HSE06": "No bond is made or broken. The largest moment is 0.23 μB, on Ge.", "transition": "(0/-1)", "below_the_conduction_band_eV": {"HSE06": -0.34, "screened hybrid": 0.04}}, {"carriers": "two electrons", "structure_in_HSE06": "Of the host's atoms, these have drawn together: Ge–Ge from 3.94 to 2.61 Å, Ge–Se from 3.45 to 2.61 Å and Ge–Se from 3.45 to 2.74 Å. Of the host's atoms, these have drawn apart: Ge–Se from 2.57 to 3.12 Å, Ge–Se from 2.57 to 3.16 Å and Ge–Se from 2.57 to 3.47 Å. The sheet bends by 0.3 Å across the cell.", "transition": "(0/-2)", "below_the_conduction_band_eV": {"HSE06": -0.17, "screened hybrid": 0.22, "r²SCAN+rVV10": -0.33}}]}, "formation_energy_eV_per_formula_unit": {"HSE06": -0.36, "r²SCAN+rVV10": -0.17, "rev-vdW-DF2": -0.29}}, "formation_energy_when_neutral_eV": {"from O₂ gas and solid Se (P3_121)": {"HSE06": -1.19, "r²SCAN+rVV10": -1.49, "rev-vdW-DF2": -1.47}, "on the two limits": "They are lower bounds, since a guest's own compounds with the host's elements may form first, which can raise them by several eV.", "Ge-rich, with O from O₂ gas": {"HSE06": -1.55, "r²SCAN+rVV10": -1.66, "rev-vdW-DF2": -1.77}, "Se-rich, with O from O₂ gas": {"HSE06": -1.19, "r²SCAN+rVV10": -1.49, "rev-vdW-DF2": -1.47}}, "charge_with_the_Fermi_level_at_mid_gap": {"HSE06": "0", "screened hybrid": "0", "r²SCAN+rVV10": "0", "rev-vdW-DF2": "0"}, "charges_stable_within_the_gap": {"HSE06": [0, -2], "screened hybrid": [0, -2]}, "charge_transition_levels": [{"transition": "(+2/0)", "caution": "Some of these results are doubtful; see the notes after them.", "from_the_vacuum_eV": {"HSE06": -5.68, "screened hybrid": -5.82, "r²SCAN+rVV10": -5.8, "rev-vdW-DF2": -5.79, "r²SCAN+rVV10 with spin–orbit coupling": -5.8}, "above_the_valence_band_eV": {"HSE06": -0.57, "screened hybrid": -0.31, "r²SCAN+rVV10": -0.81, "rev-vdW-DF2": -1.08, "r²SCAN+rVV10 with spin–orbit coupling": -0.83}, "below_the_conduction_band_eV": {"HSE06": 2.48, "screened hybrid": 2.96, "r²SCAN+rVV10": 2.42, "rev-vdW-DF2": 2.27, "r²SCAN+rVV10 with spin–orbit coupling": 2.4}, "notes_on_the_results": {"caution": ["At the charge +2 the carrier is lower when spread over the cell in HSE06 and r²SCAN+rVV10, where a higher state that holds it is counted."]}}, {"transition": "(0/-1)", "caution": "Some of these results are doubtful; see the notes after them.", "from_the_vacuum_eV": {"HSE06": -3.21, "screened hybrid": -3.26, "r²SCAN+rVV10": -3.21, "rev-vdW-DF2": -3.16, "r²SCAN+rVV10 with spin–orbit coupling": -3.21}, "above_the_valence_band_eV": {"HSE06": 1.91, "screened hybrid": 2.25, "r²SCAN+rVV10": 1.78, "rev-vdW-DF2": 1.56, "r²SCAN+rVV10 with spin–orbit coupling": 1.76}, "below_the_conduction_band_eV": {"HSE06": 0.0, "screened hybrid": 0.4, "r²SCAN+rVV10": -0.17, "rev-vdW-DF2": -0.37, "r²SCAN+rVV10 with spin–orbit coupling": -0.19}, "notes_on_the_results": {"caution": ["In HSE06 and the screened hybrid the perfect sheet's own level for trapped electrons is deeper than this one or within 0.2 eV of it, so in this step the defect holds them little better, if at all. In HSE06 the charge -1 is never the lowest (negative U)."]}}, {"transition": "(-1/-2)", "from_the_vacuum_eV": {"HSE06": -3.37, "screened hybrid": -3.38, "r²SCAN+rVV10": -3.4, "rev-vdW-DF2": -3.53, "r²SCAN+rVV10 with spin–orbit coupling": -3.4}, "above_the_valence_band_eV": {"HSE06": 1.74, "screened hybrid": 2.13, "r²SCAN+rVV10": 1.59, "rev-vdW-DF2": 1.18, "r²SCAN+rVV10 with spin–orbit coupling": 1.57}, "below_the_conduction_band_eV": {"HSE06": 0.17, "screened hybrid": 0.52, "r²SCAN+rVV10": 0.02, "rev-vdW-DF2": 0.01, "r²SCAN+rVV10 with spin–orbit coupling": 0.0}, "notes_on_the_results": {"caution": ["In HSE06 the charge -1 is never the lowest (negative U)."]}}, {"transition": "(0/-2)", "from_the_vacuum_eV": {"HSE06": -3.29, "screened hybrid": -3.32, "r²SCAN+rVV10": -3.3, "rev-vdW-DF2": -3.34, "r²SCAN+rVV10 with spin–orbit coupling": -3.31}, "above_the_valence_band_eV": {"HSE06": 1.82, "screened hybrid": 2.19, "r²SCAN+rVV10": 1.68, "rev-vdW-DF2": 1.37, "r²SCAN+rVV10 with spin–orbit coupling": 1.66}, "below_the_conduction_band_eV": {"HSE06": 0.08, "screened hybrid": 0.46, "r²SCAN+rVV10": -0.08, "rev-vdW-DF2": -0.18, "r²SCAN+rVV10 with spin–orbit coupling": -0.1}}], "agreement_of_the_methods": "HSE06, r²SCAN+rVV10 and rev-vdW-DF2 agree on the sign of the formation energy from the elements, and span 0.30 eV, or 20% of the largest. HSE06, screened hybrid, r²SCAN+rVV10 and rev-vdW-DF2 agree on its charge at mid-gap. From the vacuum, the 4 functionals' (+2/0) levels span 0.14 eV, or 7% of HSE06's gap. From the vacuum, the 4 functionals' (0/-1) levels span 0.10 eV, or 5% of HSE06's gap. From the vacuum, the 4 functionals' (-1/-2) levels span 0.16 eV, or 8% of HSE06's gap. From the vacuum, the 4 functionals' (0/-2) levels span 0.05 eV, or 3% of HSE06's gap.", "states": [{"charge": 2, "method": "HSE06", "net_spin_μB": 0, "structure": "One Ge lies 1.16 Å inwards and 0.99 Å sideways from a site of Ge, with 1 O at 1.87 Å, 2 Se at 2.46 and 2.49 Å and 1 Ge at 2.71 Å. One Se lies 0.96 Å outwards and 1.30 Å sideways from a site of Se, with 2 Ge at 2.35 and 2.46 Å. From it, that site's other neighbours are 1 Ge at 4.40 Å. One O lies 0.57 Å inwards and 0.39 Å sideways from a site of Se, with 3 Ge at 1.87, 1.96 and 2.11 Å. Around a taken site of Se, Ge–Ge has closed from 3.80 to 3.01 Å. Of the host's atoms, these have drawn together: Ge–Se from 3.45 to 2.43 Å and Ge–Se from 3.45 to 2.76 Å. Of the host's atoms, these have drawn apart: Ge–Se from 2.57 to 3.78 Å. The sheet bends by 0.1 Å across the cell.", "Bader_charges_e": ["Ge +0.97", "Se -0.53", "O -1.31"], "one_electron_levels_in_the_gap_eV": {"HSE06": [], "r²SCAN+rVV10 with spin–orbit coupling": []}, "charge_correction_eV": 2.16, "nearest_atoms": ["Ge -0.31 -0.36 -0.01", "Se 1.08 -0.03 -2.02", "O -0.78 1.32 0.66", "Ge 0.55 2.66 1.19", "Ge -2.45 2.51 1.15", "Se -2.42 -1.23 -0.98", "Ge 3.04 0.61 -0.89", "Ge 0.71 -1.99 1.91", "Se 0.77 3.45 -1.21", "Ge -2.80 -1.99 1.46", "Se -2.79 3.30 -1.20", "Ge 2.72 -4.21 -1.40", "Se 2.67 -3.31 1.01", "Ge -0.92 -4.26 -1.11", "Se 2.63 0.97 1.41", "Ge -4.50 0.47 -1.21", "Se -4.53 0.96 1.23", "Se -0.98 -3.80 1.40", "Se 4.74 -1.06 -1.23"]}, {"charge": 0, "method": "HSE06", "net_spin_μB": 0, "structure": "One O lies 0.69 Å inwards and 0.35 Å sideways from a site of Se, with 3 Ge at 1.94 and 2.00 (×2) Å. Around a taken site of Se, Ge–Ge has closed from 3.80 to 3.03 Å and Ge–Ge has closed from 3.94 to 3.43 Å (×2). The sheet bends by 0.2 Å across the cell.", "Bader_charges_e": ["O -1.32"], "one_electron_levels_in_the_gap_eV": {"HSE06": [], "r²SCAN+rVV10 with spin–orbit coupling": []}, "nearest_atoms": ["O 0.00 0.00 0.34", "Ge 0.00 -0.80 -1.42", "Ge -1.52 1.16 0.95", "Ge 1.52 1.16 0.95", "Se -1.89 2.01 -1.40", "Se 1.89 2.01 -1.40", "Ge 1.85 -3.22 1.28", "Ge -1.85 -3.23 1.28", "Se 1.83 -2.62 -1.17", "Se -1.83 -2.62 -1.17", "Se 3.66 -0.35 1.02", "Se -3.66 -0.35 1.02"], "next_states_found": [{"higher_by_eV": {"HSE06": 0.25}, "net_spin_μB": 0, "structure": "One Ge lies 1.01 Å inwards and 1.28 Å sideways from a site of Se, with 1 O at 1.76 Å, 2 Se at 2.48 and 2.52 Å and 1 Ge at 2.61 Å. From it, that site's other neighbours are 1 Ge at 3.31 Å. One O lies 0.26 Å outwards and 1.06 Å sideways from a site of Se, with 2 Ge at 1.76 and 1.82 Å. A site of Ge is empty, and around it Se–Se is 3.81 Å, against 3.79 Å in the perfect sheet. Those two sites are 2.57 Å apart. The sheet bends by 0.4 Å across the cell."}, {"higher_by_eV": {"HSE06": 0.49}, "net_spin_μB": 0, "structure": "One Ge lies 1.09 Å inwards and 1.11 Å sideways from a site of Ge, with 1 O at 1.89 Å, 2 Se at 2.35 and 2.50 Å and 1 Ge at 2.64 Å. One Se lies 1.02 Å outwards and 0.77 Å sideways from a site of Se, with 2 Ge at 2.35 and 2.47 Å. From it, that site's other neighbours are 1 Ge at 4.27 Å. One O lies 0.68 Å inwards and 0.31 Å sideways from a site of Se, with 3 Ge at 1.89, 1.99 and 2.05 Å. Around a taken site of Se, Ge–Ge has closed from 3.80 to 3.02 Å. The sheet bends by 0.3 Å across the cell."}]}, {"charge": -1, "method": "HSE06", "net_spin_μB": 1, "structure": "One Ge lies 0.54 Å inwards and 0.83 Å sideways from a site of Se, with 1 O at 1.77 Å, 1 Se at 2.63 Å and 1 Ge at 2.64 Å. From it, that site's other neighbours are 1 Ge at 3.36 Å. One O lies 0.47 Å outwards and 1.01 Å sideways from a site of Se, with 2 Ge at 1.77 and 1.80 Å. A site of Ge is empty, and around it Se–Se is 3.92 Å, against 3.79 Å in the perfect sheet. Those two sites are 2.57 Å apart. The sheet bends by 0.3 Å across the cell.", "largest_moments_μB": ["Ge 0.34", "Ge 0.30", "Se 0.07"], "Bader_charges_e": ["Ge +0.89", "O -1.30"], "one_electron_levels_in_the_gap_eV": {"HSE06": ["0.58: up, filled, 68% on Ge, 28% on Se", "1.61: down, empty, 76% on Ge, 21% on Se"], "r²SCAN+rVV10 with spin–orbit coupling": ["0.65: filled", "1.34: empty"]}, "charge_correction_eV": 0.59, "nearest_atoms": ["Ge 0.04 -0.76 0.62", "O -1.18 -0.03 1.68", "Ge -2.70 0.93 1.59", "Se 0.98 1.20 -0.88", "Ge -0.75 -1.65 -1.73", "Se 3.11 -1.32 1.24", "Ge 1.06 -3.74 0.98", "Se -2.70 1.37 -0.96", "Se 2.98 3.58 1.37", "Ge -2.61 -3.83 1.19", "Se 1.17 -3.32 -1.49", "Se -0.82 3.70 1.29", "Se -4.53 -1.06 1.23", "Ge 2.89 2.87 -1.03", "Ge 3.11 -1.54 -1.24", "Ge 4.87 0.46 1.43", "Ge -0.77 3.00 -1.16", "Se -2.66 -3.25 -1.25"], "next_states_found": [{"higher_by_eV": {"HSE06": 0.05}, "net_spin_μB": 1, "structure": "One O lies 0.19 Å outwards and 1.12 Å sideways from a site of Se, with 2 Ge at 1.81 Å. From it, that site's other neighbours are 1 Ge at 2.88 Å. Around a taken site of Se, Ge–Ge has closed from 3.80 to 3.27 Å. The sheet bends by 0.2 Å across the cell."}, {"higher_by_eV": {"HSE06": 0.2}, "net_spin_μB": 1, "structure": "One Ge lies 0.88 Å inwards and 0.47 Å sideways from a site of Se, with 1 O at 1.80 Å, 2 Se at 2.62 and 2.72 Å and 2 Ge at 2.71 and 2.75 Å. One O lies 0.43 Å beyond the sheet's outer plane of atoms, bridging two atoms, with 2 Ge at 1.80 and 1.88 Å. A site of Ge is empty, and around it Se–Se is 3.49 Å, against 3.80 Å in the perfect sheet. Those two sites are 2.53 Å apart. Of the host's atoms, these have drawn apart: Ge–Se from 2.57 to 3.28 Å. The sheet bends by 0.4 Å across the cell."}]}, {"charge": -2, "method": "HSE06", "net_spin_μB": 0, "structure": "One O lies 0.15 Å outwards and 1.11 Å sideways from a site of Se, with 2 Ge at 1.82 Å. From it, that site's other neighbours are 1 Ge at 2.93 Å. Around a taken site of Se, Ge–Ge has closed from 3.80 to 3.26 Å. Of the host's atoms, these have drawn apart: Ge–Se from 2.57 to 3.32 Å and Ge–Se from 2.57 to 3.33 Å.", "Bader_charges_e": ["O -1.31"], "one_electron_levels_in_the_gap_eV": {"HSE06": ["0.29: filled, 54% on Ge, 46% on Se"], "r²SCAN+rVV10 with spin–orbit coupling": ["0.32 (×2): filled"]}, "charge_correction_eV": 2.24, "nearest_atoms": ["O 0.00 0.00 1.37", "Ge 1.63 0.80 1.42", "Ge -1.63 0.80 1.43", "Ge 0.00 -2.05 -0.73", "Ge 1.46 -3.72 1.03", "Ge -1.47 -3.72 1.03", "Se 1.84 1.30 -1.10", "Se -1.84 1.30 -1.10", "Se -3.61 -1.18 1.12", "Se 3.61 -1.18 1.13", "Se 0.00 3.62 1.23"]}], "lowest_neutral_shapes_of_the_search": [{"method": "r²SCAN+rVV10, roughly, in the small cell", "above_the_lowest_eV": 0.0, "net_spin_μB": 0, "structure": "One O lies 0.64 Å inwards and 0.34 Å sideways from a site of Se, with 3 Ge at 1.95 and 2.00 (×2) Å. Around a taken site of Se, Ge–Ge has closed from 3.77 to 3.04 Å and Ge–Ge has closed from 3.95 to 3.43 Å (×2)."}, {"method": "r²SCAN+rVV10, roughly, in the small cell", "above_the_lowest_eV": 0.35, "net_spin_μB": 0, "structure": "One Ge lies 0.94 Å inwards and 1.24 Å sideways from a site of Se, with 1 O at 1.76 Å, 2 Se at 2.50 and 2.54 Å and 1 Ge at 2.59 Å. From it, that site's other neighbours are 1 Ge at 3.30 Å. One O lies 0.32 Å outwards and 1.11 Å sideways from a site of Se, with 2 Ge at 1.76 and 1.82 Å. A site of Ge is empty, and around it Se–Se is 3.81 Å, against 3.78 Å in the perfect sheet. Those two sites are 2.56 Å apart. The sheet bends by 0.2 Å across the cell."}, {"method": "r²SCAN+rVV10, roughly, in the small cell", "above_the_lowest_eV": 0.51, "net_spin_μB": 0, "structure": "One Ge lies 1.17 Å inwards and 1.09 Å sideways from a site of Ge, with 1 O at 1.89 Å, 2 Se at 2.35 and 2.50 Å and 1 Ge at 2.63 Å. One Se lies 0.96 Å outwards and 0.72 Å sideways from a site of Se, with 2 Ge at 2.35 and 2.47 Å. From it, that site's other neighbours are 1 Ge at 4.22 Å. One O lies 0.62 Å inwards and 0.30 Å sideways from a site of Se, with 3 Ge at 1.89, 2.00 and 2.05 Å. Around a taken site of Se, Ge–Ge has closed from 3.77 to 3.02 Å. The sheet bends by 0.3 Å across the cell."}, {"method": "r²SCAN+rVV10, roughly, in the small cell", "above_the_lowest_eV": 0.95, "net_spin_μB": 0, "structure": "One Ge lies 1.23 Å inwards and 0.32 Å sideways from a site of Ge, with 1 O at 1.80 Å, 2 Se at 2.50 Å and 1 Ge at 2.65 Å. One O lies 0.23 Å beyond the sheet's outer plane of atoms, bridging two atoms, with 2 Ge at 1.80 and 1.87 Å. A site of Se is empty, and around it Ge–Ge is 3.71 Å, against 3.77 Å in the perfect sheet. Those two sites are 2.53 Å apart. Of the host's atoms, these have drawn together: Ge–Se from 3.46 to 2.76 Å. Of the host's atoms, these have drawn apart: Ge–Se from 2.56 to 3.23 Å. The sheet bends by 0.2 Å across the cell."}], "run_times": ["r²SCAN+rVV10 single point in our DFT code (48 atoms): 20 s on 4 vCPUs (AMD EPYC).", "r²SCAN+rVV10 rough relaxations of the search, up to eight in turn, in our DFT code, 20 runs (48 atoms): 154 to 2,526 s each on 4 vCPUs (AMD EPYC, Intel Xeon).", "relaxations with a learned potential, and not DFT (48 atoms): 6 s on one shared H100.", "relaxations with the learned potential PET-MAD, and not DFT (48 atoms): 100 s on 16 vCPUs (AMD EPYC).", "r²SCAN+rVV10 single point in our DFT code, 6 runs (100 atoms): 56 to 131 s each on 16 vCPUs (AMD EPYC, Intel Xeon).", "r²SCAN+rVV10 relaxation in our DFT code, 14 runs (100 atoms): 77 to 533 s each on 16 vCPUs (AMD EPYC, Intel Xeon).", "HSE06 single point in our DFT code (100 atoms): 16 s on one H200.", "HSE06 relaxation in our DFT code, 9 runs (100 atoms): 392 to 916 s each on 16 vCPUs (AMD EPYC, Intel Xeon).", "HSE06 relaxation in our DFT code, 6 runs (100 atoms): 13 to 25 s each on one H200.", "HSE06 search for a lower electronic state in our DFT code, 4 runs (100 atoms): 1,038 to 2,372 s each on 32 vCPUs (Intel Xeon).", "r²SCAN+rVV10 search for a lower electronic state in our DFT code, 4 runs (100 atoms): 195 to 323 s each on 16 vCPUs (AMD EPYC, Intel Xeon).", "screened hybrid single point in our DFT code (100 atoms): 41 s on one H200.", "screened hybrid single point with a search for a lower electronic state in our DFT code, 3 runs (100 atoms): 64 to 153 s each on one H100.", "rev-vdW-DF2 single point in our DFT code (100 atoms): 39 s on 16 vCPUs (AMD EPYC).", "rev-vdW-DF2 relaxation with a search for a lower electronic state in our DFT code, 5 runs (100 atoms): 119 to 834 s each on 16 vCPUs (Intel Xeon).", "r²SCAN+rVV10 spin–orbit single point in our DFT code (100 atoms): 13 s on one H200.", "r²SCAN+rVV10 spin–orbit single point with a search for a lower electronic state in our DFT code, 2 runs (100 atoms): 22 s each on one H100.", "HSE06 search for a lower electronic state in our DFT code, 2 runs (100 atoms): 40 to 45 s each on one H200.", "screened hybrid single point with a search for a lower electronic state in our DFT code, 2 runs (100 atoms): 59 to 136 s each on one H200.", "r²SCAN+rVV10 spin–orbit single point with a search for a lower electronic state in our DFT code, 2 runs (100 atoms): 15 to 37 s each on one H200."]}